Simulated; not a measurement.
{"formula": "SrCu(CO3)2", "space_group": "P-1", "property": "effective masses", "method": {"name": "r²SCAN without spin–orbit coupling or phonons, as the bare bands' conductivity masses, averaged over each edge's carriers at 300 K", "program": "The DFT code and BoltzTraP2 26.3.1"}, "notes": ["A carrier's mass is the harmonic mean over directions.", "The distance to the next band is the least at one k-point, among the states within 0.1 eV of the edge.", "A density-of-states mass is that of one band with both spins which would hold as many carriers.", "The moments are held in their order, which a real crystal may have lost at 300 K. Another order, even of nearly the same energy, can halve or double a heavy mass.", "Values are capped at 50 mₑ. A heavier mass is only rough, and the interpolation's noise can make it far too light.", "Coordinates of k are in the reciprocal axes of the conventional cell.", "The remaining notes are on the crystal's structure and ground state.", "r²SCAN can choose the wrong magnetic order, or give one to a crystal that really has none."], "caution": "Some of these results are doubtful; see the notes after them.", "values": {"electron_mass_mₑ": 18, "electron_masses_by_direction_mₑ": {"at 2° from a": 7.0, "at 28° from [1−1−1]": "over 50", "at 15° from the normal to the ab plane": "over 50"}, "electron_density_of_states_mass_mₑ": 17, "effective_density_of_conduction_states_at_300_K_per_cm3": 1.7e+21, "conduction_bottom_at": "near k = (0.38, −0.2, 0.5)", "distance_to_the_next_conduction_band_of_its_spin_eV": 3.52, "distance_to_the_conduction_bottom_of_the_other_spin_eV": 3.36, "hole_mass_mₑ": 3.5, "hole_masses_by_direction_mₑ": {"along a": 1.5, "at 3° from [1−1−1]": 6.6, "at 15° from [01−1]": 36}, "hole_density_of_states_mass_mₑ": 3.9, "effective_density_of_valence_states_at_300_K_per_cm3": 1.9e+20, "valence_top_at": "zone-boundary point k = (0.5, 0.5, 0.5)", "distance_to_the_next_valence_band_of_its_spin_eV": 0.58, "distance_to_the_valence_top_of_the_other_spin_eV": 0.1}, "structure": {"cell": {"a": 4.617, "b": 5.136, "c": 6.027, "alpha": 70.28, "beta": 72.21, "gamma": 63.73}, "sites": [["Sr", "1a", 0, 0, 0], ["Cu", "1h", 0.5, 0.5, 0.5], ["C", "2i", 0.1914, 0.2946, 0.2742], ["O", "2i", 0.1071, 0.6629, 0.7295], ["O", "2i", 0.2371, 0.5158, 0.2954], ["O", "2i", 0.4215, 0.0516, 0.2413]], "relaxed_in": "r²SCAN", "starting_structure": "a calculated one from the Alexandria database"}, "ground_state": {"method": "r²SCAN", "program": "dft", "energy_above_hull_meV_per_atom": 18, "magnetic_order": "ferromagnetic", "kind_of_order_is_decided_in_this_method": false}, "notes_on_the_results": {"notes": ["Electrons, whose edge lies at a point near k = (0.38, −0.2, 0.5): 7.03 mₑ at 2° from a, 90 at 28° from [1−1−1] and 110 at 15° from the normal to the ab plane, with a harmonic mean of 18.5. Their density-of-states mass, that of one band with both spins which would hold as many carriers as all their valleys do, is 16.7 mₑ. At the edge's own wavevector, the next band of its spin lies 4.07 eV higher. Among the states within 0.1 eV of the edge, that vertical distance falls to about 3.52 eV. The other spin's edge lies about 3.36 eV higher.", "HSE06 puts the conduction bottom at zone-boundary point k = (0.5, 0.5, 0), so the electrons' masses may differ from these.", "The gap of these bands, 1.65 eV, is well under HSE06's, 3.87, but HSE06 can overstate the gaps of such compounds, so either may be the nearer.", "The remaining notes are on the crystal's structure and ground state.", "The crystal's relaxation moved far from the starting structure.", "The crystal's relaxation began in space group R-3 with 10 atoms in the primitive cell, and didn't keep that symmetry.", "The magnetic order is undecided, since the lowest states are too close to rank with confidence.", "The gap depends on the order: in r²SCAN and on the same k-points, another state, with opposed spins and no net moment, has a gap that is 0.06 eV wider.", "Without a U, the gap in r²SCAN of a compound with moments on an open d shell can be several times too narrow."], "on_the_method": {"known_error": "We have no test on magnets or on bands as narrow as its electrons' and holes', whose masses depend strongly on the functional, and whose real carriers often hop as small polarons."}}, "run_times": {"this_property": ["r²SCAN single point with band energies, 6 runs (10 atoms, 336 k-points, spin-polarised): from 13 s (bands at 74 k-points) to 23 s (bands at 320 k-points) on 16 vCPUs (AMD EPYC), summing to 1.7 min.", "BoltzTraP2, band interpolation and Boltzmann transport (10 atoms, 4 bands, 546 irreducible k-points): 13 s on 4 vCPUs (AMD EPYC).", "Together these used 28 vCPU-minutes."]}}